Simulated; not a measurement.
{"material": "amorphous Al₀.₆Ti₀.₄O₁.₇ on Si", "family": "amorphous insulators on silicon, germanium and other cubic channels", "design": {"channel": "Si", "host": "Al", "guest": "Ti", "share": 0.4, "nitrogen": 0}, "what": "one periodic stack of amorphous Al₀.₆Ti₀.₄O₁.₇ and Si(001), with two interfaces", "formula": "Al28Ti19O96Si88", "method": "A stack is periodic, with two abrupt interfaces on Si(001), and has no native oxide, interlayer, hydrogen or fixed charge. The insulator has just enough extra anions to take the electrons of the faces' cut bonds. The insulator was melted and quenched between the faces by the learned potential PET-MAD, with every mass set to 25 u, under restraints that keep the channel whole, its back bonds free of anions, the anions apart and the film unpolarised. Then r²SCAN relaxed it for up to about eight steps at one k-point, with the channel's inner planes held, and lined up the two sides by the potentials at their atoms. The insulator's edges are medians over 6 cells of the glass alone, which PET-MAD quenched and r²SCAN relaxed. They are from PBE0 with 1/ε∞ of exact exchange, in one snapshot of PET-MAD's zero-point and 300 K vibrations. The channel's edges are HSE06's at r²SCAN's lattice, with the valence edge raised as spin–orbit coupling raises r²SCAN's. The code is our DFT code, but for the channel's lattice and spin–orbit shift and the glass's ε∞, which are VASP's.", "check_against_measurements": {"summary": "This method failed its check, against internal photoemission from one group on 12 channels and photoemission from seven groups on silicon. Between channels, a change in the insulator's conduction edge over the channel's valence edge was 0.68 eV off (root mean square), where 0.5 was allowed and predicting no change gives 0.70. A change of insulator was 0.69 eV off for electrons, against 0.64, and 0.87 for holes, against 0.92. Without silica, both were about twice as far off as predicting no change. Against internal photoemission, the conduction edges of insulators other than silica lay 0.5 eV too low on silicon, on average, and 0.5 eV too high on germanium. Barriers for holes were 0.7 eV too high on average, and Al₂O₃'s and HfO₂'s on silicon 0.9 to 2.3 eV too high. Nine of the alloy channels weren't compared, SiGe among them. The channel's gap, which the barrier for electrons subtracts, is unchecked, as are the density, the permittivity and the bonds.", "properties": {}}, "caveats": ["The potential feels no long-range field, and it sets where the ions near the interface end up, and so the interface's dipole. Melting eight pairs again in r²SCAN moved their mean barriers by up to 0.7 eV, and the standard errors leave that out.", "A stack has a gap if r²SCAN gives it over 0.3 eV at its one k-point. The others are averaged in, and the mean is unsound if they are the majority.", "By our own rule, a cell is partly crystallised if its cations' strongest Bragg peak is over half a perfect crystal's. Glassy ones have 0.15 to 0.4 of it, and some lie between.", "The hybrid's gaps of these glasses can miss those of real films by about 2 eV either way. Silica's is 9.9 eV against a measured 8.9 (Afanas'ev and Stesmans, 2000)."], "why_null": "On silicon, melts by this potential put the conduction edges of Al₂O₃, AlN and ZrO₂ 0.9 to 1.7 eV below those from internal photoemission, so such melts' barriers are left null where the cations are mostly Al or mostly Zr.", "against_photoemission": "This very pair wasn't compared. In the check's Al₂O₃ on Si, the insulator's conduction edge over the channel's valence edge is 1.37 eV below the median of 4 series of measurements (whose values span 0.6 eV), and the barrier for holes is 1.87 eV above the median of 6 series of measurements (whose values span 1.0 eV). This design may miss by another amount.", "this_stack": {"electron_barrier_ev": null, "hole_barrier_ev": null, "r2scan_gap_at_one_k_point_ev": 0.291}, "mean_of_all_stacks": {"electron_barrier_ev": null, "hole_barrier_ev": null, "percent_with_a_gap": 0.0}, "partly_crystallised": false, "strongest_bragg_peak_of_the_cations": 0.326, "mean_atom_of_the_channel_faces": {"bonds_to_insulator_anions": 1.938, "bonds_to_insulator_cations": 0.0, "bonds_along_the_face": 0.0, "share_with_under_four_bonds": 0.062}, "largest_force_left_ev_angstrom": 0.564, "quench_ps": 14.1, "structure_from_learned_potential": {"lattice_angstrom": [[10.88, 0.0, 0.0], [0.0, 10.88, 0.0], [0.0, 0.0, 32.306]], "sites_fractional": [["Si", 0.0218, 0.0285, 0.4254], ["Si", 0.2288, 0.2383, 0.4187], ["Si", 0.0076, 0.5133, 0.4138], ["Si", 0.2113, 0.7208, 0.4269], ["Si", 0.5296, 0.0358, 0.4093], ["Si", 0.7237, 0.2395, 0.429], ["Si", 0.5082, 0.5183, 0.4284], ["Si", 0.717, 0.725, 0.4171], ["Si", 0.1235, 0.3747, 0.3752], ["Si", 0.3673, 0.129, 0.3767], ["Si", 0.1189, 0.8746, 0.3834], ["Si", 0.3671, 0.6242, 0.3844], ["Si", 0.6181, 0.3771, 0.3837], ["Si", 0.8706, 0.1315, 0.3848], ["Si", 0.6215, 0.8728, 0.3761], ["Si", 0.8664, 0.6268, 0.3755], ["Si", 0.994, 0.2469, 0.3372], ["Si", 0.2463, 0.9925, 0.3378], ["Si", 0.9983, 0.7538, 0.3373], ["Si", 0.2529, 0.5016, 0.337], ["Si", 0.502, 0.2538, 0.3375], ["Si", 0.7545, 0.0042, 0.3383], ["Si", 0.4899, 0.7461, 0.3378], ["Si", 0.744, 0.4939, 0.3371], ["Si", 0.125, 0.125, 0.2947], ["Si", 0.375, 0.375, 0.2947], ["Si", 0.125, 0.625, 0.2947], ["Si", 0.375, 0.875, 0.2947], ["Si", 0.625, 0.125, 0.2947], ["Si", 0.875, 0.375, 0.2947], ["Si", 0.625, 0.625, 0.2947], ["Si", 0.875, 0.875, 0.2947], ["Si", 0.0, 0.0, 0.2526], ["Si", 0.25, 0.25, 0.2526], ["Si", 0.0, 0.5, 0.2526], ["Si", 0.25, 0.75, 0.2526], ["Si", 0.5, 0.0, 0.2526], ["Si", 0.75, 0.25, 0.2526], ["Si", 0.5, 0.5, 0.2526], ["Si", 0.75, 0.75, 0.2526], ["Si", 0.125, 0.375, 0.2105], ["Si", 0.375, 0.125, 0.2105], ["Si", 0.125, 0.875, 0.2105], ["Si", 0.375, 0.625, 0.2105], ["Si", 0.625, 0.375, 0.2105], ["Si", 0.875, 0.125, 0.2105], ["Si", 0.625, 0.875, 0.2105], ["Si", 0.875, 0.625, 0.2105], ["Si", 0.0, 0.25, 0.1684], ["Si", 0.25, 0.0, 0.1684], ["Si", 0.0, 0.75, 0.1684], ["Si", 0.25, 0.5, 0.1684], ["Si", 0.5, 0.25, 0.1684], ["Si", 0.75, 0.0, 0.1684], ["Si", 0.5, 0.75, 0.1684], ["Si", 0.75, 0.5, 0.1684], ["Si", 0.125, 0.125, 0.1263], ["Si", 0.375, 0.375, 0.1263], ["Si", 0.125, 0.625, 0.1263], ["Si", 0.375, 0.875, 0.1263], ["Si", 0.625, 0.125, 0.1263], ["Si", 0.875, 0.375, 0.1263], ["Si", 0.625, 0.625, 0.1263], ["Si", 0.875, 0.875, 0.1263], ["Si", 0.002, 0.9999, 0.0856], ["Si", 0.2529, 0.246, 0.0826], ["Si", 0.0045, 0.4985, 0.0823], ["Si", 0.2508, 0.7497, 0.0844], ["Si", 0.5025, 0.9987, 0.0814], ["Si", 0.7534, 0.2458, 0.0849], ["Si", 0.5011, 0.4981, 0.0879], ["Si", 0.7518, 0.7523, 0.0834], ["Si", 0.1295, 0.3712, 0.0389], ["Si", 0.3764, 0.1205, 0.0379], ["Si", 0.1316, 0.882, 0.044], ["Si", 0.3835, 0.6235, 0.046], ["Si", 0.6221, 0.3712, 0.0478], ["Si", 0.8811, 0.1244, 0.0428], ["Si", 0.6314, 0.8769, 0.0378], ["Si", 0.8826, 0.6304, 0.0417], ["Si", 0.0233, 0.2214, 0.9986], ["Si", 0.2313, 0.0118, 0.995], ["Si", 0.9923, 0.7808, 0.0021], ["Si", 0.2922, 0.4739, 0.0051], ["Si", 0.4921, 0.2682, 0.0009], ["Si", 0.785, 0.9855, 0.9977], ["Si", 0.5264, 0.7179, 0.0021], ["Si", 0.7308, 0.5123, 0.0093], ["Ti", 0.4635, 0.7079, 0.85], ["O", 0.5611, 0.1958, 0.8676], ["O", 0.2502, 0.3494, 0.8917], ["O", 0.1449, 0.6658, 0.6582], ["O", 0.7202, 0.4329, 0.6662], ["Ti", 0.1342, 0.9855, 0.7276], ["O", 0.3691, 0.7249, 0.7202], ["O", 0.8123, 0.6866, 0.6915], ["Al", 0.5034, 0.74, 0.6851], ["O", 0.1743, 0.4533, 0.8204], ["Al", 0.6961, 0.6108, 0.8028], ["O", 0.7957, 0.7127, 0.8278], ["Al", 0.1965, 0.6072, 0.8395], ["O", 0.1107, 0.1857, 0.8397], ["O", 0.3033, 0.1415, 0.6002], ["O", 0.1914, 0.9309, 0.8626], ["O", 0.7989, 0.0188, 0.7877], ["O", 0.1274, 0.1188, 0.9864], ["O", 0.9558, 0.8051, 0.6266], ["O", 0.2298, 0.4115, 0.5307], ["Al", 0.7136, 0.2854, 0.6433], ["Ti", 0.6819, 0.095, 0.8155], ["Al", 0.2828, 0.3144, 0.6975], ["Al", 0.8226, 0.9482, 0.9046], ["O", 0.6053, 0.2722, 0.6031], ["O", 0.3353, 0.4694, 0.6862], ["O", 0.707, 0.021, 0.8717], ["O", 0.2341, 0.7569, 0.4751], ["O", 0.6227, 0.0765, 0.5471], ["O", 0.7296, 0.8204, 0.5443], ["O", 0.1722, 0.5861, 0.8925], ["O", 0.3431, 0.1086, 0.8892], ["O", 0.6194, 0.3853, 0.7423], ["O", 0.2224, 0.9341, 0.7701], ["O", 0.8705, 0.2635, 0.6321], ["Ti", 0.0817, 0.458, 0.5596], ["O", 0.4721, 0.7486, 0.9573], ["O", 0.1141, 0.3185, 0.5914], ["Al", 0.1968, 0.1054, 0.6411], ["O", 0.1353, 0.1442, 0.5281], ["Ti", 0.1239, 0.7503, 0.5208], ["O", 0.3007, 0.7219, 0.8095], ["O", 0.5423, 0.6827, 0.7959], ["O", 0.5733, 0.1247, 0.7744], ["O", 0.9454, 0.3519, 0.7809], ["O", 0.9859, 0.9901, 0.4716], ["Al", 0.1721, 0.8499, 0.8131], ["O", 0.4216, 0.8446, 0.8813], ["O", 0.7773, 0.2234, 0.7419], ["O", 0.4051, 0.2558, 0.5374], ["O", 0.0141, 0.9278, 0.8146], ["Ti", 0.6444, 0.0047, 0.6558], ["O", 0.1195, 0.6412, 0.5676], ["O", 0.268, 0.9486, 0.9521], ["O", 0.9793, 0.3513, 0.8843], ["O", 0.1094, 0.6112, 0.4311], ["O", 0.4851, 0.395, 0.8952], ["Ti", 0.8903, 0.4451, 0.9306], ["O", 0.0308, 0.8525, 0.7153], ["O", 0.9029, 0.0078, 0.5541], ["O", 0.8251, 0.5687, 0.9027], ["O", 0.5898, 0.8693, 0.6832], ["Al", 0.7396, 0.9733, 0.5595], ["O", 0.1208, 0.8958, 0.5429], ["O", 0.7565, 0.2977, 0.4732], ["O", 0.4597, 0.4728, 0.4731], ["Ti", 0.6189, 0.1098, 0.9201], ["O", 0.1304, 0.1317, 0.4303], ["Ti", 0.2338, 0.2345, 0.5581], ["Al", 0.5942, 0.2221, 0.7301], ["Al", 0.3973, 0.6628, 0.769], ["O", 0.3656, 0.2819, 0.8161], ["O", 0.6488, 0.1687, 0.6795], ["Al", 0.3093, 0.9563, 0.9], ["O", 0.4115, 0.6928, 0.6432], ["O", 0.562, 0.5957, 0.7069], ["O", 0.762, 0.5604, 0.5056], ["Al", 0.1145, 0.3356, 0.8559], ["Ti", 0.5138, 0.1602, 0.5778], ["O", 0.7624, 0.2835, 0.9047], ["Ti", 0.0079, 0.3455, 0.6425], ["Ti", 0.3916, 0.2477, 0.8687], ["O", 0.2651, 0.5449, 0.9603], ["O", 0.7715, 0.9759, 0.616], ["O", 0.9368, 0.4428, 0.4491], ["O", 0.7429, 0.2557, 0.8242], ["Ti", 0.7289, 0.5451, 0.705], ["O", 0.6125, 0.6268, 0.4326], ["O", 0.3712, 0.5736, 0.8613], ["O", 0.5623, 0.2164, 0.9605], ["Al", 0.9402, 0.792, 0.832], ["Al", 0.8419, 0.4258, 0.4917], ["O", 0.0563, 0.0474, 0.6269], ["O", 0.1979, 0.3186, 0.7454], ["Ti", 0.7828, 0.3597, 0.7784], ["Al", 0.0435, 0.6631, 0.6168], ["Al", 0.8535, 0.0777, 0.7403], ["O", 0.4363, 0.2832, 0.7138], ["O", 0.9562, 0.2568, 0.9557], ["Al", 0.035, 0.0204, 0.5219], ["O", 0.3825, 0.5006, 0.7653], ["O", 0.0734, 0.7448, 0.9624], ["Al", 0.2835, 0.3841, 0.7862], ["Al", 0.1203, 0.6092, 0.9421], ["O", 0.6299, 0.6123, 0.9934], ["O", 0.7792, 0.5414, 0.7614], ["O", 0.0145, 0.1224, 0.7373], ["Ti", 0.8005, 0.7195, 0.5073], ["O", 0.5265, 0.0377, 0.6207], ["O", 0.6199, 0.1254, 0.4352], ["O", 0.0788, 0.7097, 0.8229], ["O", 0.1743, 0.2549, 0.6639], ["Al", 0.5529, 0.8289, 0.9195], ["O", 0.8921, 0.8843, 0.9865], ["O", 0.9476, 0.062, 0.8911], ["O", 0.9544, 0.4164, 0.5313], ["O", 0.2361, 0.0255, 0.6874], ["O", 0.0148, 0.5034, 0.9591], ["O", 0.9041, 0.8196, 0.8839], ["O", 0.7764, 0.4274, 0.972], ["Al", 0.3613, 0.3703, 0.4988], ["Al", 0.771, 0.7115, 0.8868], ["O", 0.678, 0.4705, 0.8299], ["Ti", 0.2939, 0.6323, 0.6742], ["O", 0.3916, 0.3745, 0.9848], ["Al", 0.9149, 0.2135, 0.9054], ["Al", 0.065, 0.0388, 0.8518], ["O", 0.9695, 0.7231, 0.507], ["Al", 0.478, 0.4465, 0.7215], ["O", 0.2976, 0.2914, 0.4577], ["O", 0.7675, 0.0471, 0.9501], ["Ti", 0.6518, 0.3469, 0.868], ["Ti", 0.8986, 0.8285, 0.6839], ["Al", 0.0348, 0.2906, 0.7401], ["O", 0.527, 0.9867, 0.9328], ["O", 0.7152, 0.8257, 0.923], ["O", 0.8202, 0.9722, 0.6988], ["O", 0.7703, 0.7937, 0.4572], ["O", 0.9967, 0.505, 0.6157], ["O", 0.5998, 0.688, 0.8788], ["Al", 0.9397, 0.9657, 0.6063], ["O", 0.9913, 0.3776, 0.6968], ["Ti", 0.3382, 0.4795, 0.9085]]}, "structure_after_r2scan": {"lattice_angstrom": [[10.88, 0.0, 0.0], [0.0, 10.88, 0.0], [0.0, 0.0, 32.306]], "sites_fractional": [["Si", 0.0226, 0.0273, 0.4228], ["Si", 0.2301, 0.2355, 0.4175], ["Si", 0.0083, 0.5142, 0.4129], ["Si", 0.2097, 0.7217, 0.4258], ["Si", 0.5317, 0.0373, 0.407], ["Si", 0.7243, 0.2393, 0.427], ["Si", 0.5102, 0.5164, 0.4264], ["Si", 0.719, 0.7236, 0.4176], ["Si", 0.1241, 0.3745, 0.3755], ["Si", 0.3668, 0.1279, 0.3753], ["Si", 0.119, 0.8738, 0.3824], ["Si", 0.3674, 0.6251, 0.3848], ["Si", 0.6191, 0.3769, 0.3827], ["Si", 0.871, 0.1314, 0.3842], ["Si", 0.6233, 0.8703, 0.3762], ["Si", 0.8677, 0.6282, 0.3755], ["Si", 0.9951, 0.2473, 0.3369], ["Si", 0.2459, 0.9914, 0.3368], ["Si", 0.9983, 0.7533, 0.3365], ["Si", 0.2528, 0.5019, 0.3371], ["Si", 0.503, 0.2537, 0.3367], ["Si", 0.7545, 0.0047, 0.3379], ["Si", 0.49, 0.7455, 0.3376], ["Si", 0.7452, 0.4951, 0.3368], ["Si", 0.125, 0.125, 0.2947], ["Si", 0.375, 0.375, 0.2947], ["Si", 0.125, 0.625, 0.2947], ["Si", 0.375, 0.875, 0.2947], ["Si", 0.625, 0.125, 0.2947], ["Si", 0.875, 0.375, 0.2947], ["Si", 0.625, 0.625, 0.2947], ["Si", 0.875, 0.875, 0.2947], ["Si", 0.0, 0.0, 0.2526], ["Si", 0.25, 0.25, 0.2526], ["Si", 0.0, 0.5, 0.2526], ["Si", 0.25, 0.75, 0.2526], ["Si", 0.5, 0.0, 0.2526], ["Si", 0.75, 0.25, 0.2526], ["Si", 0.5, 0.5, 0.2526], ["Si", 0.75, 0.75, 0.2526], ["Si", 0.125, 0.375, 0.2105], ["Si", 0.375, 0.125, 0.2105], ["Si", 0.125, 0.875, 0.2105], ["Si", 0.375, 0.625, 0.2105], ["Si", 0.625, 0.375, 0.2105], ["Si", 0.875, 0.125, 0.2105], ["Si", 0.625, 0.875, 0.2105], ["Si", 0.875, 0.625, 0.2105], ["Si", 0.0, 0.25, 0.1684], ["Si", 0.25, 0.0, 0.1684], ["Si", 0.0, 0.75, 0.1684], ["Si", 0.25, 0.5, 0.1684], ["Si", 0.5, 0.25, 0.1684], ["Si", 0.75, 0.0, 0.1684], ["Si", 0.5, 0.75, 0.1684], ["Si", 0.75, 0.5, 0.1684], ["Si", 0.125, 0.125, 0.1263], ["Si", 0.375, 0.375, 0.1263], ["Si", 0.125, 0.625, 0.1263], ["Si", 0.375, 0.875, 0.1263], ["Si", 0.625, 0.125, 0.1263], ["Si", 0.875, 0.375, 0.1263], ["Si", 0.625, 0.625, 0.1263], ["Si", 0.875, 0.875, 0.1263], ["Si", 0.0017, 0.0006, 0.0852], ["Si", 0.2523, 0.2464, 0.0821], ["Si", 0.0029, 0.4996, 0.0823], ["Si", 0.2491, 0.7515, 0.0841], ["Si", 0.5014, 0.9996, 0.0813], ["Si", 0.7525, 0.2468, 0.0849], ["Si", 0.4997, 0.4992, 0.0877], ["Si", 0.7525, 0.752, 0.0832], ["Si", 0.1272, 0.3726, 0.0386], ["Si", 0.3761, 0.1208, 0.0368], ["Si", 0.1312, 0.8839, 0.0425], ["Si", 0.3808, 0.6249, 0.0455], ["Si", 0.6228, 0.3738, 0.0475], ["Si", 0.8796, 0.1256, 0.0421], ["Si", 0.6302, 0.8771, 0.038], ["Si", 0.882, 0.6308, 0.0407], ["Si", 0.0217, 0.2229, 0.9983], ["Si", 0.2292, 0.0153, 0.9933], ["Si", 0.9911, 0.7821, 0.0013], ["Si", 0.2901, 0.4747, 0.0046], ["Si", 0.4918, 0.2722, 0.0015], ["Si", 0.7842, 0.984, 0.9975], ["Si", 0.5249, 0.7187, 0.0024], ["Si", 0.728, 0.5158, 0.0084], ["Ti", 0.4584, 0.7095, 0.8486], ["O", 0.5623, 0.2086, 0.8667], ["O", 0.2476, 0.3492, 0.8887], ["O", 0.1429, 0.655, 0.6548], ["O", 0.7252, 0.4362, 0.6662], ["Ti", 0.1217, 0.986, 0.7207], ["O", 0.3611, 0.7243, 0.718], ["O", 0.8018, 0.7046, 0.6809], ["Al", 0.4957, 0.7442, 0.6843], ["O", 0.1671, 0.4544, 0.8185], ["Al", 0.6859, 0.618, 0.7995], ["O", 0.787, 0.7165, 0.8254], ["Al", 0.1895, 0.6083, 0.8385], ["O", 0.1022, 0.1865, 0.8366], ["O", 0.3113, 0.1364, 0.5983], ["O", 0.1871, 0.9334, 0.8588], ["O", 0.7971, 0.0251, 0.7877], ["O", 0.1256, 0.1225, 0.9842], ["O", 0.9641, 0.7915, 0.6163], ["O", 0.2383, 0.4007, 0.5292], ["Al", 0.7134, 0.2876, 0.6435], ["Ti", 0.6807, 0.1018, 0.8152], ["Al", 0.2813, 0.315, 0.6959], ["Al", 0.8134, 0.9477, 0.9032], ["O", 0.6067, 0.2741, 0.6027], ["O", 0.3367, 0.4688, 0.6833], ["O", 0.703, 0.0296, 0.8707], ["O", 0.2275, 0.7624, 0.475], ["O", 0.6384, 0.0693, 0.5505], ["O", 0.7413, 0.8121, 0.5483], ["O", 0.166, 0.5865, 0.8913], ["O", 0.3422, 0.1104, 0.8828], ["O", 0.6118, 0.3871, 0.7428], ["O", 0.1971, 0.9206, 0.7636], ["O", 0.8683, 0.2573, 0.6304], ["Ti", 0.0882, 0.4446, 0.5562], ["O", 0.465, 0.7555, 0.9585], ["O", 0.1175, 0.3041, 0.5877], ["Al", 0.2065, 0.1033, 0.6394], ["O", 0.1447, 0.1317, 0.525], ["Ti", 0.1214, 0.747, 0.5199], ["O", 0.2905, 0.7251, 0.8075], ["O", 0.5326, 0.6879, 0.793], ["O", 0.5682, 0.127, 0.7749], ["O", 0.9377, 0.3632, 0.7761], ["O", 0.9859, 0.9838, 0.469], ["Al", 0.1602, 0.8488, 0.8103], ["O", 0.4204, 0.8478, 0.8812], ["O", 0.7696, 0.2276, 0.742], ["O", 0.414, 0.2461, 0.535], ["O", 0.0036, 0.9265, 0.8142], ["Ti", 0.6429, 0.006, 0.6587], ["O", 0.1252, 0.6301, 0.5637], ["O", 0.264, 0.957, 0.9489], ["O", 0.9776, 0.3509, 0.8835], ["O", 0.1118, 0.6091, 0.4314], ["O", 0.4805, 0.4041, 0.893], ["Ti", 0.8842, 0.4456, 0.9294], ["O", 0.014, 0.8694, 0.6991], ["O", 0.9064, 0.0098, 0.5549], ["O", 0.8101, 0.5608, 0.8983], ["O", 0.577, 0.8764, 0.6861], ["Al", 0.751, 0.9635, 0.5662], ["O", 0.1032, 0.894, 0.5474], ["O", 0.7572, 0.2947, 0.4718], ["O", 0.4641, 0.4675, 0.4712], ["Ti", 0.6201, 0.1223, 0.9202], ["O", 0.1296, 0.131, 0.4298], ["Ti", 0.243, 0.2237, 0.5552], ["Al", 0.5884, 0.2249, 0.7304], ["Al", 0.3867, 0.6666, 0.7675], ["O", 0.3628, 0.2874, 0.8132], ["O", 0.6435, 0.1753, 0.6792], ["Al", 0.303, 0.9614, 0.8967], ["O", 0.4076, 0.6984, 0.6411], ["O", 0.5586, 0.5986, 0.7033], ["O", 0.7652, 0.5543, 0.5081], ["Al", 0.1101, 0.3355, 0.8541], ["Ti", 0.5239, 0.1563, 0.5771], ["O", 0.7607, 0.2827, 0.9037], ["Ti", 0.0092, 0.3352, 0.6389], ["Ti", 0.3907, 0.253, 0.8655], ["O", 0.2602, 0.5419, 0.9589], ["O", 0.7739, 0.9494, 0.6227], ["O", 0.9335, 0.4474, 0.448], ["O", 0.7444, 0.2626, 0.8234], ["Ti", 0.7283, 0.5629, 0.6998], ["O", 0.6161, 0.6231, 0.4322], ["O", 0.3609, 0.5767, 0.8586], ["O", 0.564, 0.2283, 0.9597], ["Al", 0.9316, 0.7908, 0.8319], ["Al", 0.8424, 0.4215, 0.4905], ["O", 0.0719, 0.0341, 0.6245], ["O", 0.1925, 0.3232, 0.743], ["Ti", 0.7743, 0.3694, 0.7761], ["Al", 0.0449, 0.6492, 0.6128], ["Al", 0.8466, 0.0832, 0.7395], ["O", 0.4322, 0.2845, 0.7135], ["O", 0.952, 0.2584, 0.9554], ["Al", 0.0302, 0.0223, 0.5181], ["O", 0.3751, 0.5047, 0.7629], ["O", 0.0728, 0.7463, 0.9615], ["Al", 0.277, 0.3883, 0.7841], ["Al", 0.1171, 0.6101, 0.9412], ["O", 0.6276, 0.6146, 0.9907], ["O", 0.769, 0.5561, 0.7561], ["O", 0.0074, 0.1265, 0.7341], ["Ti", 0.8, 0.714, 0.5085], ["O", 0.5308, 0.0382, 0.6209], ["O", 0.6193, 0.1259, 0.4338], ["O", 0.0694, 0.7086, 0.8221], ["O", 0.1786, 0.2523, 0.661], ["Al", 0.5374, 0.8472, 0.9227], ["O", 0.8868, 0.8806, 0.984], ["O", 0.9428, 0.0614, 0.89], ["O", 0.9605, 0.403, 0.5282], ["O", 0.2417, 0.0279, 0.6868], ["O", 0.0068, 0.5082, 0.9572], ["O", 0.8931, 0.8156, 0.8839], ["O", 0.7716, 0.4307, 0.9705], ["Al", 0.3704, 0.3618, 0.4967], ["Al", 0.7581, 0.7079, 0.8845], ["O", 0.6771, 0.4725, 0.8241], ["Ti", 0.2923, 0.6306, 0.6714], ["O", 0.3899, 0.3756, 0.9849], ["Al", 0.9143, 0.2134, 0.9051], ["Al", 0.0571, 0.0398, 0.8498], ["O", 0.972, 0.7185, 0.5044], ["Al", 0.4753, 0.4495, 0.7201], ["O", 0.302, 0.2829, 0.4569], ["O", 0.7626, 0.0444, 0.9494], ["Ti", 0.6566, 0.3558, 0.8662], ["Ti", 0.875, 0.853, 0.6694], ["Al", 0.0301, 0.2944, 0.7374], ["O", 0.5197, 0.0042, 0.9326], ["O", 0.6961, 0.8265, 0.9176], ["O", 0.8017, 0.9829, 0.6993], ["O", 0.7666, 0.7891, 0.4594], ["O", 0.0005, 0.4923, 0.6112], ["O", 0.5937, 0.6702, 0.8727], ["Al", 0.0019, 0.9342, 0.5923], ["O", 0.9937, 0.3752, 0.6923], ["Ti", 0.3328, 0.4812, 0.9066]]}, "definitions": "The barrier for holes is the channel's valence edge less the insulator's, and that for electrons is the insulator's conduction edge less the channel's. By our own rule, the glass's valence edge passes over one filled level for every 20 anions, which in oxides usually puts it 0.2 to 0.7 eV under the highest, and with nitrogen can put it further. Its conduction edge passes over up to as many empty levels that are spread over fewer than ten atoms.", "run_times": ["r²SCAN and HSE06 on the channel's crystal in our DFT code (8 atoms): 26 s on 16 vCPUs (Intel Xeon).", "melt, quench and vibrations of the glass with PET-MAD, 6 runs (116 atoms): 2,642 to 3,675 s each on 4 vCPUs (AMD EPYC).", "r²SCAN relaxation of the glass in our DFT code, 6 runs (116 atoms): 158 to 396 s each on 16 vCPUs (AMD EPYC, Intel Xeon).", "levels of the glass in our DFT code, once with HSE06 and twice with dielectric-dependent PBE0, 6 runs (116 atoms): 231 to 496 s each on 16 vCPUs (AMD EPYC, Intel Xeon).", "melt and quench of the insulator on the channel with PET-MAD, 10 runs (231 atoms): 546 to 1,390 s each on 16 vCPUs (AMD EPYC, Intel Xeon).", "r²SCAN relaxation of the stack in our DFT code, 10 runs (231 atoms): 134 to 501 s each on 16 vCPUs (AMD EPYC, Intel Xeon)."]}